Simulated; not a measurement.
{"formula": "K2TlPbBr6", "space_group": "P2_1/c", "property": "electric field gradients and quadrupole couplings", "method": {"name": "r²SCAN+rVV10", "program": "dft", "known_error": "In our tests on 74 crystals, 83 quadrupole couplings of various elements lay typically 10% from the measured ones, and within 25% four times in five, though small ones can be far off."}, "notes": ["The gradients are for atoms at rest. Vzz is the tensor's principal value of largest size. A coupling is the size of eQVzz/h, for the isotope's tabulated quadrupole moment Q (Stone, IAEA, INDC(NDS)-0833, 2021). A site's number counts its element's sites in the structure's order.", "Spin–orbit coupling is left out, which can move the gradients at and beside Tl and Pb. In our tests it moved some heavy elements' by next to nothing, and Bi's in Bi₂Se₃ by over half.", "We haven't compared a gradient at Tl and Pb with measurement, so the known error doesn't cover it."], "caution": "Some of these results are doubtful; see the notes after them.", "values": {"sites": {"K": {"Vzz_1e21_V_per_m2": -0.84, "asymmetry": 0.62, "isotope": "39K", "quadrupole_coupling_size_MHz": 1.22, "highest_NQR_line_MHz": 0.65}, "Tl": {"Vzz_1e21_V_per_m2": 3.02, "asymmetry": 0.22}, "Pb": {"Vzz_1e21_V_per_m2": 2.79, "asymmetry": 0.5}, "Br1": {"Vzz_1e21_V_per_m2": 22.2, "asymmetry": 0.11, "Vzz_axis": "at 24° to its shortest bond (to Pb)", "isotope": "79Br", "quadrupole_coupling_size_MHz": 165, "highest_NQR_line_MHz": 82.9}, "Br2": {"Vzz_1e21_V_per_m2": 23.5, "asymmetry": 0.11, "Vzz_axis": "at 19° to its shortest bond (to Tl)", "isotope": "79Br", "quadrupole_coupling_size_MHz": 175, "highest_NQR_line_MHz": 87.7}, "Br3": {"Vzz_1e21_V_per_m2": 23.2, "asymmetry": 0.26, "Vzz_axis": "at 17° to its shortest bond (to Tl)", "isotope": "79Br", "quadrupole_coupling_size_MHz": 173, "highest_NQR_line_MHz": 87.7}}}, "structure": {"cell": {"a": 7.477, "b": 8.287, "c": 13.307, "beta": 123.55}, "sites": [["K", "4e", 0.2079, 0.0979, 0.7486], ["Tl", "2a", 0, 0, 0], ["Pb", "2d", 0.5, 0, 0.5], ["Br", "4e", 0.1128, 0.1866, 0.4374], ["Br", "4e", 0.2626, 0.6885, 0.4371], ["Br", "4e", 0.3791, 0.0388, 0.249]], "relaxed_in": "r²SCAN+rVV10", "starting_structure": "a calculated one from the Alexandria database"}, "ground_state": {"method": "r²SCAN+rVV10", "program": "dft", "energy_above_hull_meV_per_atom": 46, "magnetic_order": "none"}, "notes_on_the_results": {"notes": ["By Löwdin's projections, Br1's p orbital along the axis of Vzz holds 1.66 electrons, and the two across it 1.91 each on average; Br2's p orbital along the axis of Vzz holds 1.65 electrons, and the two across it 1.91 each on average; Br3's p orbital along the axis of Vzz holds 1.65 electrons, and the two across it 1.91 each on average. These counts move charge from anions to cations, so they compare only between sites with like neighbours, and to about 0.03 electron. In our tests such counts followed large changes of a gradient, but not always those of about 10%.", "At K, Tl and Pb, a coarser mesh of k-points may change the gradient by up to a quarter, or by 0.04 × 10²¹ V/m² where it is small.", "The remaining notes are on the crystal's structure and ground state.", "In our runs, under 1% of the halogen-rich crystals that began from a measured structure were metals without moments. So the real crystal may distort, split its valences or take moments, and have a gap, though HSE06 seldom opened one in such a metal's own structure."]}, "run_times": {"this_property": ["r²SCAN+rVV10 single point with electric field gradients, 2 runs (20 atoms): 26 s (140 k-points) and 58 s (280 k-points) on 16 vCPUs (Intel Xeon).", "r²SCAN+rVV10 single point (20 atoms, 140 k-points): 31 s on 16 vCPUs (Intel Xeon).", "Together these used 31 vCPU-minutes."]}}